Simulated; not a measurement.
{"material": "amorphous B₂Hf₂O₇ on GaP", "family": "amorphous insulators on silicon, germanium and other cubic channels", "design": {"channel": "GaP", "host": "Hf", "guest": "B", "share": 0.5, "nitrogen": 0}, "what": "one cell of amorphous B₂Hf₂O₇", "formula": "Hf20B20O70", "method": "Quenched from the melt with the learned potential PET-MAD, which also gave the vibrations, and relaxed with its cell in r²SCAN (our DFT code). The gap with vibrations is from one snapshot, so its difference from the gap at rest is noisy. A gap is at Γ. It passes over one filled level for every 20 anions, and up to as many empty ones that are spread over fewer than ten atoms. The optical permittivity is from r²SCAN in VASP.", "check_against_measurements": {"summary": "This method failed its check, against internal photoemission from one group on 12 channels and photoemission from seven groups on silicon. Between channels, a change in the insulator's conduction edge over the channel's valence edge was 0.68 eV off (root mean square), where 0.5 was allowed and predicting no change gives 0.70. A change of insulator was 0.69 eV off for electrons, against 0.64, and 0.87 for holes, against 0.92. Without silica, both were about twice as far off as predicting no change. Against internal photoemission, the conduction edges of insulators other than silica lay 0.5 eV too low on silicon, on average, and 0.5 eV too high on germanium. Barriers for holes were 0.7 eV too high on average, and Al₂O₃'s and HfO₂'s on silicon 0.9 to 2.3 eV too high. Nine of the alloy channels weren't compared, SiGe among them. The channel's gap, which the barrier for electrons subtracts, is unchecked, as are the density, the permittivity and the bonds.", "properties": {}}, "caveats": ["By our own rule, a cell is partly crystallised if its cations' strongest Bragg peak is over half a perfect crystal's. Glassy ones have 0.15 to 0.4 of it, and some lie between.", "The hybrid's gaps of these glasses can miss those of real films by about 2 eV either way. Silica's is 9.9 eV against a measured 8.9 (Afanas'ev and Stesmans, 2000)."], "quench_ps": 13.8, "partly_crystallised": false, "density_g_cm3": 5.319, "optical_permittivity_zz": 2.971, "gap_ev": {"r2scan": 4.999, "hse06": 6.105, "dielectric_dependent_pbe0": 7.705, "dielectric_dependent_pbe0_with_vibrations": 7.48}, "cations": {"B": {"anions_around": 3.05, "median_bond_angstrom": 1.374}, "Hf": {"anions_around": 6.0, "median_bond_angstrom": 2.09}}, "largest_force_left_ev_angstrom": 0.016, "structure_from_learned_potential": {"lattice_angstrom": [[11.58, 0.0, 0.0], [0.0, 11.58, 0.0], [0.0, 0.0, 11.58]], "sites_fractional": [["B", 0.9831, 0.3865, 0.5763], ["O", 0.0684, 0.2709, 0.0354], ["O", 0.6863, 0.9958, 0.3895], ["Hf", 0.4676, 0.2139, 0.4337], ["O", 0.2125, 0.5975, 0.7741], ["Hf", 0.7786, 0.0645, 0.7699], ["O", 0.4795, 0.1023, 0.5747], ["O", 0.3451, 0.4635, 0.0774], ["Hf", 0.7792, 0.5896, 0.7861], ["O", 0.9292, 0.6531, 0.3609], ["O", 0.6072, 0.4795, 0.4784], ["O", 0.343, 0.3793, 0.8336], ["O", 0.4736, 0.9374, 0.7092], ["Hf", 0.0489, 0.5446, 0.7973], ["O", 0.589, 0.6733, 0.6394], ["B", 0.5345, 0.9653, 0.808], ["O", 0.3214, 0.3028, 0.3074], ["Hf", 0.761, 0.1614, 0.3799], ["O", 0.2483, 0.4164, 0.6248], ["O", 0.7874, 0.7225, 0.0834], ["Hf", 0.03, 0.2078, 0.2104], ["O", 0.2491, 0.1985, 0.9617], ["O", 0.361, 0.7477, 0.6376], ["Hf", 0.9528, 0.6573, 0.5511], ["O", 0.4776, 0.3582, 0.5728], ["B", 0.9524, 0.762, 0.324], ["O", 0.9004, 0.5209, 0.901], ["B", 0.9938, 0.9197, 0.3086], ["O", 0.6075, 0.3597, 0.1121], ["Hf", 0.2677, 0.5828, 0.6053], ["O", 0.5363, 0.8734, 0.8826], ["O", 0.0244, 0.3929, 0.2134], ["Hf", 0.0352, 0.1273, 0.486], ["B", 0.9125, 0.0693, 0.0122], ["Hf", 0.3434, 0.2905, 0.6879], ["O", 0.0251, 0.0303, 0.3215], ["B", 0.7951, 0.608, 0.1007], ["B", 0.4929, 0.467, 0.5197], ["O", 0.9951, 0.4353, 0.6828], ["O", 0.4133, 0.546, 0.5134], ["O", 0.6854, 0.147, 0.2224], ["O", 0.6525, 0.2389, 0.4846], ["B", 0.3655, 0.1855, 0.9817], ["O", 0.5233, 0.2503, 0.7536], ["O", 0.8871, 0.5506, 0.1515], ["Hf", 0.9784, 0.4289, 0.0425], ["B", 0.414, 0.7599, 0.334], ["O", 0.1346, 0.2245, 0.3664], ["O", 0.5363, 0.3548, 0.3338], ["O", 0.2998, 0.2233, 0.4892], ["B", 0.3688, 0.8095, 0.535], ["B", 0.2482, 0.2538, 0.3863], ["O", 0.4798, 0.851, 0.3045], ["B", 0.6239, 0.4741, 0.1178], ["O", 0.734, 0.9415, 0.6614], ["O", 0.9442, 0.6651, 0.735], ["B", 0.6268, 0.4219, 0.3746], ["O", 0.4298, 0.1406, 0.8951], ["O", 0.9423, 0.0249, 0.7697], ["O", 0.4682, 0.1052, 0.3092], ["O", 0.0564, 0.8162, 0.2935], ["Hf", 0.576, 0.9849, 0.259], ["Hf", 0.9006, 0.4559, 0.3179], ["O", 0.7799, 0.6225, 0.6042], ["O", 0.7707, 0.2117, 0.6957], ["O", 0.909, 0.1117, 0.1223], ["O", 0.7305, 0.4355, 0.3211], ["O", 0.1195, 0.6296, 0.5469], ["Hf", 0.4291, 0.3561, 0.1771], ["B", 0.6829, 0.685, 0.5693], ["O", 0.9462, 0.4617, 0.4875], ["O", 0.4144, 0.219, 0.0833], ["O", 0.6218, 0.2247, 0.9324], ["O", 0.6974, 0.4513, 0.7409], ["O", 0.3481, 0.7518, 0.434], ["Hf", 0.4977, 0.7385, 0.7639], ["O", 0.1415, 0.013, 0.8062], ["B", 0.4875, 0.6371, 0.1806], ["B", 0.0308, 0.0178, 0.8446], ["O", 0.8698, 0.0716, 0.4887], ["B", 0.1686, 0.2027, 0.0452], ["O", 0.8429, 0.329, 0.0498], ["B", 0.5405, 0.1791, 0.8575], ["O", 0.8087, 0.083, 0.9528], ["O", 0.6001, 0.0604, 0.8183], ["O", 0.1231, 0.0438, 0.6001], ["O", 0.1215, 0.4969, 0.9536], ["Hf", 0.7242, 0.213, 0.0635], ["O", 0.0017, 0.2738, 0.5615], ["O", 0.9358, 0.8208, 0.5387], ["Hf", 0.6469, 0.316, 0.6549], ["O", 0.4131, 0.6606, 0.2679], ["O", 0.7033, 0.5396, 0.0628], ["O", 0.8965, 0.2624, 0.3341], ["O", 0.2541, 0.1519, 0.713], ["Hf", 0.6397, 0.7907, 0.0182], ["O", 0.6335, 0.9347, 0.1041], ["O", 0.5166, 0.7099, 0.0952], ["B", 0.1733, 0.0689, 0.705], ["O", 0.4229, 0.6276, 0.8604], ["O", 0.67, 0.7019, 0.8579], ["B", 0.4501, 0.9951, 0.6025], ["O", 0.1757, 0.1456, 0.1471], ["O", 0.8812, 0.8653, 0.3245], ["O", 0.0103, 0.024, 0.9635], ["Hf", 0.3034, 0.5123, 0.9183], ["O", 0.3945, 0.9241, 0.5268], ["O", 0.691, 0.7625, 0.4835], ["Hf", 0.7897, 0.9044, 0.5059], ["O", 0.5364, 0.5271, 0.1845]]}, "structure_after_r2scan": {"lattice_angstrom": [[11.672, 0.074, -0.013], [0.074, 11.241, 0.089], [-0.013, 0.089, 11.675]], "sites_fractional": [["B", 0.9859, 0.3851, 0.5748], ["O", 0.0705, 0.2644, 0.0349], ["O", 0.6854, 0.9975, 0.393], ["Hf", 0.4657, 0.2209, 0.4361], ["O", 0.2103, 0.6013, 0.774], ["Hf", 0.7801, 0.0577, 0.7686], ["O", 0.4715, 0.1189, 0.589], ["O", 0.3475, 0.467, 0.0759], ["Hf", 0.7808, 0.5962, 0.7861], ["O", 0.925, 0.6463, 0.3585], ["O", 0.6071, 0.4855, 0.4816], ["O", 0.3375, 0.3711, 0.8393], ["O", 0.4673, 0.9441, 0.7153], ["Hf", 0.0491, 0.5474, 0.7977], ["O", 0.5931, 0.6729, 0.6417], ["B", 0.5285, 0.9706, 0.8136], ["O", 0.3171, 0.3071, 0.3021], ["Hf", 0.7608, 0.165, 0.3839], ["O", 0.2556, 0.4152, 0.6307], ["O", 0.788, 0.7308, 0.0799], ["Hf", 0.0298, 0.1998, 0.2089], ["O", 0.2491, 0.1829, 0.9634], ["O", 0.3641, 0.7529, 0.635], ["Hf", 0.9559, 0.6489, 0.5512], ["O", 0.4789, 0.3622, 0.5768], ["B", 0.9466, 0.7574, 0.3192], ["O", 0.9018, 0.5237, 0.8998], ["B", 0.987, 0.9165, 0.3027], ["O", 0.6098, 0.3586, 0.1169], ["Hf", 0.2686, 0.5862, 0.6071], ["O", 0.5264, 0.8762, 0.8883], ["O", 0.0238, 0.3901, 0.2107], ["Hf", 0.0359, 0.1226, 0.4844], ["B", 0.9142, 0.06, 0.0084], ["Hf", 0.35, 0.2831, 0.6935], ["O", 0.0201, 0.0286, 0.3193], ["B", 0.7935, 0.6128, 0.0999], ["B", 0.4929, 0.4732, 0.5217], ["O", 0.9968, 0.4433, 0.676], ["O", 0.412, 0.5531, 0.5119], ["O", 0.6912, 0.1492, 0.2261], ["O", 0.6519, 0.2404, 0.4878], ["B", 0.3656, 0.18, 0.9804], ["O", 0.5298, 0.2592, 0.7615], ["O", 0.8848, 0.551, 0.1489], ["Hf", 0.9793, 0.428, 0.0411], ["B", 0.414, 0.7656, 0.3345], ["O", 0.1347, 0.2205, 0.3636], ["O", 0.533, 0.3634, 0.3387], ["O", 0.2984, 0.2264, 0.4846], ["B", 0.3724, 0.8175, 0.5332], ["B", 0.2467, 0.254, 0.3816], ["O", 0.4873, 0.8532, 0.3073], ["B", 0.6219, 0.4767, 0.1209], ["O", 0.7356, 0.9319, 0.6621], ["O", 0.9453, 0.6713, 0.7327], ["B", 0.626, 0.4268, 0.3787], ["O", 0.4318, 0.1388, 0.8925], ["O", 0.9434, 0.0191, 0.7678], ["O", 0.4727, 0.1141, 0.3103], ["O", 0.0483, 0.8107, 0.2831], ["Hf", 0.5796, 0.9906, 0.2595], ["Hf", 0.9002, 0.4546, 0.3145], ["O", 0.783, 0.6188, 0.6048], ["O", 0.77, 0.2108, 0.6963], ["O", 0.9098, 0.1018, 0.1181], ["O", 0.7297, 0.4348, 0.3262], ["O", 0.1224, 0.6288, 0.5426], ["Hf", 0.4299, 0.3553, 0.1762], ["B", 0.6844, 0.6806, 0.5687], ["O", 0.9475, 0.4576, 0.4832], ["O", 0.4125, 0.2179, 0.08], ["O", 0.6201, 0.2219, 0.9419], ["O", 0.7011, 0.4533, 0.7475], ["O", 0.3467, 0.7634, 0.4323], ["Hf", 0.4999, 0.7405, 0.7634], ["O", 0.1412, 0.0034, 0.8037], ["B", 0.4817, 0.6429, 0.1803], ["B", 0.0315, 0.0097, 0.8421], ["O", 0.8703, 0.0703, 0.4906], ["B", 0.1691, 0.191, 0.0462], ["O", 0.8452, 0.3259, 0.0481], ["B", 0.5443, 0.1812, 0.8617], ["O", 0.8108, 0.0752, 0.9495], ["O", 0.6037, 0.0606, 0.8183], ["O", 0.1241, 0.0352, 0.5981], ["O", 0.1216, 0.4952, 0.9524], ["Hf", 0.7287, 0.2066, 0.0648], ["O", 0.0068, 0.2688, 0.5663], ["O", 0.9375, 0.8166, 0.5288], ["Hf", 0.6479, 0.3215, 0.6566], ["O", 0.407, 0.6664, 0.2665], ["O", 0.6989, 0.5467, 0.0667], ["O", 0.8999, 0.2596, 0.335], ["O", 0.2538, 0.1444, 0.7102], ["Hf", 0.6355, 0.7962, 0.0186], ["O", 0.6322, 0.9445, 0.1026], ["O", 0.5103, 0.7181, 0.0949], ["B", 0.1731, 0.0607, 0.7024], ["O", 0.424, 0.6227, 0.8516], ["O", 0.6698, 0.7099, 0.8582], ["B", 0.4473, 0.0048, 0.61], ["O", 0.1748, 0.1323, 0.1486], ["O", 0.8757, 0.8643, 0.3206], ["O", 0.0116, 0.0141, 0.9602], ["Hf", 0.3015, 0.5117, 0.9167], ["O", 0.4032, 0.9344, 0.5275], ["O", 0.6904, 0.7574, 0.4796], ["Hf", 0.789, 0.9005, 0.5058], ["O", 0.5337, 0.5303, 0.1855]]}, "run_times": ["r²SCAN and HSE06 on the channel's crystal in our DFT code (8 atoms): 15 s on 16 vCPUs (AMD EPYC).", "melt, quench and vibrations of the glass with PET-MAD, 6 runs (110 atoms): 899 to 1,088 s each on 4 vCPUs (Intel Xeon).", "r²SCAN relaxation of the glass in our DFT code, 6 runs (110 atoms): 247 to 1,365 s each on 16 vCPUs (AMD EPYC, Intel Xeon).", "levels of the glass in our DFT code, once with HSE06 and twice with dielectric-dependent PBE0, 6 runs (110 atoms): 320 to 625 s each on 16 vCPUs (AMD EPYC, Intel Xeon).", "melt and quench of the insulator on the channel with PET-MAD, 10 runs (232 atoms): 1,276 to 3,307 s each on 16 vCPUs (AMD EPYC).", "r²SCAN relaxation of the stack in our DFT code, 10 runs (232 atoms): 201 to 681 s each on 16 vCPUs (AMD EPYC, Intel Xeon)."]}